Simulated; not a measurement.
{"formula": "SiS2", "space_group": "Ibam", "property": "vacancy", "of": {"defect": "Si vacancy", "charge": 0}, "method": {"name": "r²SCAN+rVV10 supercell, relaxed in a fixed cell", "program": "dft", "known_error": "In 25 pure metals the vacancy's energy was 0.3 eV from the measured one on average and up to 1.1 eV off, and five vacancies other than O's in compounds with a gap were 0.2 to 1.1 eV too low; no alloy or metallic compound was checked, and of magnetic compounds only two oxides, whose O vacancies were 0.3 and 0.9 eV too high."}, "notes": ["It is in a supercell of 72 atoms that repeats every 11.0 Å.", "In the compound the chemical potential of Si is at most its element's, and wherever it is lower, the vacancy costs less by as much.", "Only the neutral defect was calculated, though in a crystal with a gap a charged one may cost less.", "The remaining notes are on the crystal's structure and ground state.", "The crystal lies 7 meV per atom above another structure of this formula, one from the Materials Project in space group P2_1/c, whose strongest bonds, judged by their lengths, form layers.", "A real form can lie above another if it is made at high pressure or temperature. DFT can also misrank two forms, as r²SCAN puts rutile above anatase, and hcp Co above bcc.", "The gap in r²SCAN+rVV10 is typically 20 to 30% too narrow, by our tests."], "caution": "Some of these results are doubtful; see the notes after them.", "structure": {"cell": {"a": 5.537, "b": 9.543, "c": 5.524}, "sites": [["Si", "4a", 0, 0, 0.25], ["S", "8j", 0.211, 0.1184, 0]], "relaxed_in": "r²SCAN+rVV10", "starting_structure": "a measured one from the Crystallography Open Database"}, "values": {"formation_energy_with_its_atom_put_in_its_element_eV": 5.02, "element_as": "Si (space group Fd-3m)", "change_of_net_moment_muB": 0.0}, "ground_state": {"method": "r²SCAN+rVV10", "program": "dft", "energy_above_hull_meV_per_atom": 7, "magnetic_order": "none"}, "notes_on_the_results": {"notes": ["With no atom moved, it would take 7.71 eV in a run without spin, and perhaps far less with spin.", "Relaxing moves the nearest atoms: 4 S by 0.31 Å inwards. That counts only the distance from the site, and the whole move is up to 0.80 Å. The distances that shorten by 0.4 Å or more, to under 3.6 Å, are 2 S–S from 3.57 to 2.10 Å and 4 S–Si from 4.45 to 3.45 Å.", "The crystal's gap in r²SCAN+rVV10 is 3.09 eV, and the vacancy leaves 4.0 empty states in it, about 2.6 eV above the valence band.", "A learned potential (PET-OMat) gave DFT its first guess. It also pushed the atoms around this vacancy to look for other minima, and the lowest that it reached in that way led DFT to a higher form. Five further starting structures for DFT had a new bond or two between the vacancy's anions. Those gave no clearly lower form. Also relaxed: the same site from a starting structure with bonded anions, 0.03 eV higher (its largest move is S's 0.83 Å and its shortest new contact is S–S at 2.11 Å); the same site from the undistorted crystal, 0.46 eV higher (its largest move is S's 0.52 Å, its shortest new contact is S–S at 2.22 Å and its highest filled level lies about 0.9 eV above the valence band); the same site from a pushed guess, 0.75 eV higher (its largest move is S's 0.88 Å and its shortest new contact is S–S at 2.15 Å); the same site from a starting structure with bonded anions, 0.79 eV higher."]}, "run_times": {"this_property": ["The learned potential PET-OMat, relaxations of a supercell with a vacancy (71 atoms, 1 defect position): 56 s on 16 vCPUs (Intel Xeon).", "r²SCAN+rVV10 relaxation in a fixed cell, 11 runs (4 k-points): from 20 s (71 atoms, 5 steps) to 2.3 min (71 atoms, spin-polarised, 14 steps) on 16 vCPUs (AMD EPYC), summing to 8.3 min.", "r²SCAN+rVV10 single point, 24 runs: from 11 s (71 atoms, 4 k-points) to 44 s (71 atoms, 4 k-points, spin-polarised) on 16 vCPUs (AMD EPYC), summing to 11 min.", "r²SCAN+rVV10 single point, 2 runs (6 atoms): 4 s (48 k-points) and 5 s (192 k-points) on 4 vCPUs (AMD EPYC).", "Together these used 5.4 vCPU-hours.", "Its runs, timed or not, include those on the perfect crystal, but not any shared ones behind its element's energy."]}}